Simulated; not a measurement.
{"formula": "YRhNpO6", "space_group": "P-31c", "property": "altermagnetism and spin splitting", "method": {"name": "r²SCAN+U (U = 1 eV on Np)", "program": "dft", "known_error": "Its classing of a given order agreed with a second analysis for all 137 antiferromagnets in our tests, so it is as sure as the calculated order and structure."}, "notes": ["These values belong to the calculated collinear order, which may well not be the real one, and another order would have others.", "The values leave out spin–orbit coupling.", "The remaining notes are on the crystal's structure and ground state.", "The moments on neptunium are the spins alone, without the orbital moment, which opposes the spin and is usually as large or larger. The real moments on neptunium, and their order, may be quite different, or they may vanish.", "r²SCAN+U can choose the wrong magnetic order, or give one to a crystal that really has none."], "caution": "The crystal's structure or ground state is in some doubt; see the notes after the results.", "values": {"is_altermagnet": false, "largest_spin_moment_within_a_sphere_μB": 1.12}, "structure": {"cell": {"a": 5.226, "c": 10.115}, "sites": [["Y", "2b", 0, 0, 0], ["Rh", "2c", "1/3", "2/3", 0.25], ["Np", "2d", "2/3", "1/3", 0.25], ["O", "12i", 0.0079, 0.3505, 0.1366]], "relaxed_in": "r²SCAN+U (U = 1 eV on Np)", "starting_structure": "a calculated one from the Alexandria database"}, "ground_state": {"method": "r²SCAN+U", "program": "dft", "energy_above_hull_meV_per_atom": 51, "magnetic_order": "antiferromagnetic", "kind_of_order_is_decided_in_this_method": false}, "notes_on_the_results": {"notes": ["In the calculated order, spins are parallel out to 5.23 Å, and opposed in all of the Np–Np pairs at 5.89 Å and in all at 7.87 Å. The real crystal's pattern can be another.", "It isn't an altermagnet, since an inversion takes one spin's atoms to the other's, which makes the two spins' bands the same at every k-point. None of the orders that were searched is one.", "The remaining notes are on the crystal's structure and ground state.", "The magnetic order is undecided, since the lowest states are too close to rank with confidence."]}}